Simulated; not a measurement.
{"formula": "MgZnZrO4", "space_group": "Imma", "property": "lattice thermal conductivity", "of": {"temperature_K": 300}, "method": {"name": "the phonons' Boltzmann equation with three-phonon, four-phonon and isotope scattering, and wave-like tunnelling between branches, on forces from r²SCAN", "program": "The DFT code, phono3py 4.13 and FourPhonon 1.3, with our own scripts for the force constants", "known_error": "In our test of r²SCAN near 300 K on 44 crystals that are bonded in three dimensions, it lay typically 13% above single crystals' measured values and 50% above polycrystals', and one in ten was off by a factor of 2."}, "notes": ["The conductivity is a mean over directions, for the perfect lattice as it is at 0 K, whether or not that survives to this temperature.", "The force constants were fitted to the forces in 100 randomly displaced supercells, with Born charges found by perturbation theory with r²SCAN.", "The strongest bonds set the cubic forces' share, which says little of a loosely held atom.", "The carriers' medians are weighted by the heat that each mode carries, and that of the free path needn't be the product of the other two. These medians follow whichever modes still carry the heat, so more scattering can raise them.", "Branches are counted from the lowest at each wavevector.", "The phonons' mesh has 630 wavevectors, and a listed mode's share of the heat is that of all its equivalent wavevectors together. The modes nearest Γ also stand for the longer waves that the mesh misses, so their shares, and those of the lowest frequencies, depend on the mesh.", "Tunnelling between branches is in the conductivity, and is left out of the shares of the heat and of the medians.", "The crystal is taken as perfectly ordered, and any mixing of its elements on one kind of site, as in a solid solution, would usually lower the conductivity, and greatly if their masses differ widely.", "Wavevectors q are in the reciprocal axes of the conventional cell.", "The remaining notes are on the crystal's structure and ground state.", "The gap in r²SCAN is typically 20 to 30% too narrow, by our tests."], "values": {"conductivity_W_per_m_K": 10, "conductivity_by_axis_W_per_m_K": {"a": 9.8, "b": 12, "c": 8.6}, "isotopically_pure_conductivity_W_per_m_K": 10, "conductivity_in_100_nm_grains_W_per_m_K": 5.8, "conductivity_by_axis_within_one_100_nm_grain_W_per_m_K": {"a": 5.5, "b": 7.1, "c": 4.6}, "frequency_below_which_heat_is_carried_in_100_nm_grains_cm-1": {"50%": 91, "90%": 248}, "percent_of_heat_by_the_lowest_three_branches_in_100_nm_grains": 61, "lattice_thermal_diffusivity_mm2_per_s": 3.8, "isochoric_heat_capacity_MJ_per_m3_K": 2.73, "heat_carriers": {"median_free_path_nm": 75, "median_speed_km_per_s": 3.6, "median_lifetime_ps": 19, "percent_of_heat_capacity_that_carries_half_the_heat": 0.47}, "frequency_below_which_heat_is_carried_cm-1": {"50%": 67, "90%": 199}, "percent_of_heat_by_frequency_cm-1": {"0 to 50": 31, "50 to 100": 44, "100 to 150": 10, "150 to 200": 5, "200 to 250": 4, "250 to 300": 2, "over 300": 4}, "percent_of_heat_by_branch": {"1": 24, "2": 32, "3": 21, "4": 5, "5": 3, "6": 1, "7 to 42": 15}, "modes_that_carry_the_most_heat": [{"branch": 2, "at": "q = (0, 1/7, 0)", "equivalent_wavevectors": 2, "frequency_cm-1": 33, "speed_km_per_s": 4.3, "lifetime_ps": 130, "percent_of_heat": 4.0}, {"branch": 3, "at": "q = (1/9, 0, 0)", "equivalent_wavevectors": 2, "frequency_cm-1": 41, "speed_km_per_s": 6.5, "lifetime_ps": 71, "percent_of_heat": 3.6}, {"branch": 3, "at": "q = (0, 1/7, 0)", "equivalent_wavevectors": 2, "frequency_cm-1": 61, "speed_km_per_s": 7.8, "lifetime_ps": 35, "percent_of_heat": 3.5}, {"branch": 3, "at": "q = (1/9, 0, 1/5)", "equivalent_wavevectors": 4, "frequency_cm-1": 68, "speed_km_per_s": 6.6, "lifetime_ps": 26, "percent_of_heat": 2.9}, {"branch": 1, "at": "q = (1/9, 1/7, 0)", "equivalent_wavevectors": 4, "frequency_cm-1": 40, "speed_km_per_s": 4.0, "lifetime_ps": 68, "percent_of_heat": 2.7}, {"branch": 2, "at": "q = (0, 0, 1/5)", "equivalent_wavevectors": 2, "frequency_cm-1": 33, "speed_km_per_s": 4.0, "lifetime_ps": 100, "percent_of_heat": 2.7}, {"branch": 2, "at": "q = (1/9, 0, 0)", "equivalent_wavevectors": 2, "frequency_cm-1": 24, "speed_km_per_s": 3.9, "lifetime_ps": 140, "percent_of_heat": 2.6}, {"branch": 2, "at": "q = (1/9, 1/7, 1/5)", "equivalent_wavevectors": 8, "frequency_cm-1": 53, "speed_km_per_s": 4.0, "lifetime_ps": 35, "percent_of_heat": 2.6}], "heat_capacity_weighted_anharmonic_linewidth_percent_of_frequency": 2.3, "cubic_forces_at_classical_thermal_displacements_percent_of_harmonic": 17, "four_phonon_percent_of_heat_carrying_phonons_scattering": 5, "tunnelling_percent_of_conductivity": 4}, "structure": {"cell": {"a": 6.015, "b": 6.316, "c": 8.651}, "sites": [["Mg", "4c", 0.25, 0.25, 0.25], ["Zn", "4e", 0, 0.25, 0.638], ["Zr", "4a", 0, 0, 0], ["O", "8h", 0, 0.0184, 0.2393], ["O", "8i", 0.2327, 0.25, 0.0047]], "relaxed_in": "r²SCAN", "starting_structure": "a calculated one from the Alexandria database"}, "ground_state": {"method": "r²SCAN", "program": "dft", "energy_above_hull_meV_per_atom": 77, "magnetic_order": "none"}, "notes_on_the_results": {"notes": ["The conductivity would be 5% higher without four-phonon scattering, and unchanged in the relaxation-time approximation.", "Our own correction for the longest sound waves, which phono3py's mesh samples poorly, gives 16% of the conductivity.", "The grains' walls are taken to scatter every phonon. The conductivity in grains includes 0.43 W/(m K) of tunnelling, which was calculated again with the walls' scattering added to the modes' widths. The values by axis within one grain include tunnelling.", "Tunnelling isn't calculated again for the mean values without four-phonon scattering and with one isotope of each element, but is held at 0.42 W/(m K).", "By the fitted force constants, the lowest optical mode at Γ is 80 cm⁻¹, moving the atoms mostly along a, with 84% of its kinetic energy on Zr; and the lowest mode of the waves that double the cell, at q = (1/2, 0, 1/2), is 70 cm⁻¹, with 75% of its kinetic energy on Zr and 14% on Zn. A mode can be low because its atoms are heavy, so these shares needn't show which atom is held most loosely.", "A separate calculation of its harmonic spectrum, by frozen waves, found no imaginary mode at its own wavevectors."]}, "run_times": {"this_property": ["Drawing of randomly displaced supercells: 2 s on 4 vCPUs (AMD EPYC).", "r²SCAN single point, 78 runs: from 16 s (42 atoms, 4 k-points) to 61 s (70 atoms, 4 k-points) on 4 vCPUs (Intel Xeon), summing to 41 min.", "r²SCAN single point, 26 runs: from 6 s (56 atoms, 2×2×2 k-mesh) to 29 s (70 atoms, 12 k-points) on 16 vCPUs, summing to 6.2 min.", "r²SCAN DFPT permittivity and Born charges with their ground state (14 atoms, 4×4×4 k-mesh, further k-points of its own for the field's response): 10 s on 16 vCPUs (Intel Xeon).", "phono3py and FourPhonon, phonon Boltzmann transport with three-phonon scattering and randomly sampled four-phonon processes, after a fit of force constants to given forces (14 atoms, 630 three-phonon q-points): 4.5 min on 16 vCPUs (AMD EPYC).", "Together these used 5.6 vCPU-hours."]}}